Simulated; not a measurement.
{"formula": "CaMgSi", "space_group": "Pnma", "property": "sound speeds, the Debye temperature, and rough estimates of the thermal conductivity", "method": {"name": "Christoffel's equation for sound, starting from the crystal as relaxed in revPBE+D3", "program": "dft", "run_in": "revPBE+D3", "by_quantity": ["Debye temperature, longitudinal speed of sound, transverse speed of sound: revPBE+D3, from the elastic constants"], "in_general": "The elastic constants, from strained cells in the ground state's own method, give the speeds and the Debye temperature. Cahill's model gives the conductivity of a glass, and Slack's formula a rough one for the crystal, with no scattering calculated and the anharmonicity guessed from Poisson's ratio. In our test on 51 measured crystals, with r²SCAN's elastic constants, Slack's was typically off by a factor of 2.6, either way. The ground state's own program gives the stresses. Our own scripts fit the elastic constants to them, and apply the published formulas."}, "structure": {"cell": {"a": 7.312, "b": 4.359, "c": 8.119}, "sites": [["Ca", "4c", 0.018, 0.25, 0.1818], ["Mg", "4c", 0.1458, 0.25, 0.5649], ["Si", "4c", 0.2699, 0.25, 0.8854]], "relaxed_in": "revPBE+D3", "starting_structure": "a measured one from the Crystallography Open Database"}, "values": {"longitudinal_sound_speed_of_a_polycrystal_in_km/s": 7.03, "shear_sound_speed_of_a_polycrystal_in_km/s": 4.41, "Debye_mean_of_the_sound_speeds_in_km/s": 4.85, "highest_sound_speed_in_any_direction_in_km/s": 7.5, "lowest_sound_speed_in_any_direction_in_km/s": 3.81, "acoustic_impedance_of_a_polycrystal_in_MRayl": 16.7, "Debye_temperature_from_the_elastic_constants_in_K": 518, "least_lattice_thermal_conductivity_at_300_K_by_Cahill's_model_in_W/(m_K)": 0.97, "lattice_thermal_conductivity_at_300_K_by_Slack's_formula_in_W/(m_K)": 17.8}, "notes_on_the_results": {"notes": ["Sound, from the elastic constants by the DFT code's revPBE+D3: in a polycrystal 7.03 km/s lengthwise and 4.41 in shear, from a bulk modulus of 55.6 GPa, a shear modulus of 46.3 GPa and a density of 2.37 g/cm³. Its acoustic impedance is 16.7 MRayl.", "The three waves' speeds in km/s are 6.90, 4.63 and 4.33 along a; 7.12, 4.93 and 4.63 along b; 6.44, 4.93 and 4.33 along c. Over all directions they range from 3.81 to 7.50.", "Debye temperature: 518 K, from a mean speed of 4.85 km/s, which is over the single crystal's directions and weights the slowest waves most.", "Cahill's model gives 0.97 W/(m K) at 300 K for the conductivity that its lattice would have as a glass, which is roughly the least that it could have.", "Slack's formula gives 18 W/(m K) at 300 K, for 12 atoms in the primitive cell and a Grüneisen parameter of 1.19, which is only guessed from Poisson's ratio, 0.17. No scattering of phonons was calculated."]}, "run_times": {"this_calculation": ["revPBE+D3 relaxation in a fixed cell for the elastic constants, 6 runs (12 atoms, 1,440 k-points): from 34 s to 1.8 min (both of those: 3 steps) on 16 vCPUs, summing to 5.8 min."]}}